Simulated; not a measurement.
{"formula": "LiGd2RhO6", "space_group": "P2_1/c", "property": "electric field gradients and quadrupole couplings", "method": {"name": "r²SCAN", "program": "dft", "known_error": "In our tests on 74 crystals, none a known magnet or with a U, 83 quadrupole couplings lay typically 10% from the measured ones, but small ones can be far off, and in four salts with nearly degenerate d orbitals Fe's Mössbauer splittings were mostly 1.6 to 3 times too large."}, "notes": ["The gradients are for atoms at rest. Vzz is the tensor's principal value of largest size. A coupling is the size of eQVzz/h, for the isotope's tabulated quadrupole moment Q (Stone, IAEA, INDC(NDS)-0833, 2021). A site's number counts its element's sites in the structure's order.", "Spin–orbit coupling is left out, which can move the gradients at and beside Gd. In our tests it moved some heavy elements' by next to nothing, and Bi's in Bi₂Se₃ by over half.", "The gradient at Gd is less sure than the known error says: in our tests on three metals, Gd's was 0.4 to 1.6 times the measured one.", "The gradients are those of the magnetic state, whose order, uneven filling of the orbitals or slight distortion can give a site a gradient or an asymmetry that the structure's symmetry forbids. Where it makes a site's atoms differ, the largest is given. An NQR line leaves out the hyperfine field of that order, which would split it.", "The remaining notes are on the crystal's structure and ground state.", "Without a U, r²SCAN can turn an insulating oxide or halide with moments into a metal.", "r²SCAN can give a metal moments that are too large, or that the real one lacks, and can choose the wrong order."], "caution": "Some of these results are doubtful; see the notes after them.", "values": {"sites": {"Li": {"Vzz_1e21_V_per_m2": -0.12, "asymmetry": 0.91, "Vzz_axis": "at 21° to its shortest bond (to O)", "isotope": "7Li", "quadrupole_coupling_size_MHz": 0.112, "highest_NQR_line_MHz": 0.063}, "Gd": {"Vzz_1e21_V_per_m2": -13.1, "asymmetry": 0.4, "isotope": "155Gd", "quadrupole_coupling_size_MHz": 401, "highest_NQR_line_MHz": 206}, "Rh": {"Vzz_1e21_V_per_m2": 12.2, "asymmetry": 0.3}, "O1": {"Vzz_1e21_V_per_m2": 7.83, "asymmetry": 0.16, "isotope": "17O", "quadrupole_coupling_size_MHz": 4.85, "highest_NQR_line_MHz": 1.45}, "O2": {"Vzz_1e21_V_per_m2": 6.41, "asymmetry": 0.42, "isotope": "17O", "quadrupole_coupling_size_MHz": 3.96, "highest_NQR_line_MHz": 1.15}, "O3": {"Vzz_1e21_V_per_m2": 8.12, "asymmetry": 0.18, "isotope": "17O", "quadrupole_coupling_size_MHz": 5.03, "highest_NQR_line_MHz": 1.5}}}, "structure": {"cell": {"a": 5.286, "b": 5.703, "c": 9.143, "beta": 124}, "sites": [["Li", "2a", 0, 0, 0], ["Gd", "4e", 0.2266, 0.0796, 0.7457], ["Rh", "2d", 0.5, 0, 0.5], ["O", "4e", 0.141, 0.1834, 0.448], ["O", "4e", 0.2749, 0.7105, 0.4452], ["O", "4e", 0.3579, 0.0348, 0.2508]], "relaxed_in": "r²SCAN", "starting_structure": "a guess, made by putting other elements into another crystal's structure, and relaxing or resizing it with learned potentials"}, "ground_state": {"method": "r²SCAN", "program": "dft", "energy_above_hull_meV_per_atom": 5, "magnetic_order": "ferrimagnetic", "kind_of_order_is_decided_in_this_method": false}, "notes_on_the_results": {"notes": ["At Gd, Rh, O1, O2 and O3, a coarser mesh of k-points may change the gradient by up to a quarter, or by 0.04 × 10²¹ V/m² where it is small.", "Where the asymmetry is near 1, Vzz's sign and axis say little.", "The remaining notes are on the crystal's structure and ground state.", "The magnetic order is undecided, since the lowest states are too close to rank with confidence.", "The ground state leaves out spin–orbit coupling, which is strong on Rh, and can change or remove the moments, and with them the order and any gap."]}, "run_times": {"this_property": ["r²SCAN single point with electric field gradients, 2 runs (20 atoms, spin-polarised): 2.2 min (420 k-points) and 4.5 min (840 k-points) on 16 vCPUs (Intel Xeon)."]}}